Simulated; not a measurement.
{"title": "C₂H₅* → C₂H₅(g), at a surface In atom on otherwise H-covered InN(0001)", "sort": "desorption of a radical", "process": "epitaxy on InN from the vapour, or its doping, pretreatment or contamination", "equation": "C₂H₅* → C₂H₅(g)", "surface": "H-covered InN(0001): the face that ends in In. Three top atoms in four bear H, except at the reacting site. The site is two neighbouring top atoms (In and In), of which the first bears C₂H₅ and the second H. The step takes place at the first of those two atoms. In the equation, * marks a group on the surface.", "series": [{"series": "desorption of a radical, as the crystal changes (reaction: C₂H₅* → C₂H₅(g); face: (0001); cover of the other sites: H; other atom's group: H)", "what_changes": "the crystal", "here": "InN, at a surface In atom, with one top atom in four uncovered"}, {"series": "desorption of a radical, as the reaction changes (crystal: InN; face: (0001); cover of the other sites: H; other atom's group: H; at a surface In atom, with one top atom in four uncovered)", "what_changes": "the reaction", "here": "C₂H₅* → C₂H₅(g)"}, {"series": "desorption of a radical, as the face changes (reaction: C₂H₅* → C₂H₅(g); crystal: InN; cover of the other sites: H; other atom's group: H)", "what_changes": "the face", "here": "(0001), at a surface In atom, with one top atom in four uncovered"}], "method": {"slab": "The slab has 8 atomic layers, and was built at the bulk's r²SCAN+rVV10 lattice constants. Its lowest two layers are held, as is the underside's ending of H on three dangling bonds in four and BF₃ on the fourth. The top's reconstruction and cover were chosen, and weren't tested against others. For this record DFT relaxed all but the 45 held atoms of the slab's 132 (In₄₈B₃C₂H₂₂N₄₈F₉), in a periodic cell of 12.25 by 12.25 Å at 120° (1.30 nm²) that is 27.5 Å high.", "dft": "Plane-wave PAW DFT in our DFT code, with a cutoff of 570 eV (around which the plane waves fade out), a 2×2 mesh of k-points shifted from Γ by 0.5 and 0.5 of a step, Gaussian smearing of 0.02 eV and a dipole correction. Each gas is one molecule in a box, at the same cutoff. Structures were converged on r²SCAN+rVV10's own forces, to 0.03 eV/Å unless a doubt says otherwise, by our optimiser, in which a learned potential only chooses the next point. Each energy is then a single point with a search for lower electronic states, magnetic ones included. The values in HSE06-D3(BJ), rev-vdW-DF2, RPBE and ωB97M-V are such single points on r²SCAN+rVV10's structures, and not those methods' own minima or saddles. RPBE has no dispersion term, so can put a state that dispersion binds, as it does a large adsorbed molecule, far too high.", "search": "Where a state's sites or forms were searched, that was done with the potential PET-MAD (PET-MAD-S 1.6, learned from r²SCAN without spin), with D3(BJ) added. DFT relaxed the lowest few, and its lowest is given, passing over any that were seen to have split or swapped atoms. A lower form may exist."}, "known_errors": ["Too few measurements were found to check this sort of step. Against the measured barrier to methyl's desorption from GaAs(001), whose face and coverage needn't be ours, r²SCAN+rVV10 was 0.37 eV too low (19% of its size). On the same structures the error was 0.26 eV (13%) in HSE06-D3(BJ), 0.36 eV (18%) in rev-vdW-DF2, 0.74 eV (38%) in RPBE.", "On our structures, mostly of non-metals, VASP's single points repeated 133 of r²SCAN+rVV10's barriers to 0.008 eV on average (1% of their mean size), and 159 reaction energies to 0.012 eV (1%). A finer k-mesh moved such values by under 0.01 eV on average (under 1%), and by 0.17 eV at most.", "Energies are electronic ones, extrapolated to no smearing, with no zero-point, thermal or entropy terms and no spin–orbit coupling. They hold for this slab and coverage, and the slab's size wasn't varied for this case."], "values": [{"quantity": "desorption energy", "definition": "The energy that it takes to break the In–C bond and carry the radical to the gas, with the surface relaxed before and after. No path between the two was calculated.", "eV": {"r²SCAN+rVV10": 2.1, "HSE06-D3(BJ)": 2.28, "rev-vdW-DF2": 2.06, "RPBE": 1.47}, "agreement": "The slab's 3 methods with dispersion agree on the sign, and span 0.22 eV, or 10% of r²SCAN+rVV10's value. RPBE, without dispersion, has the same sign as r²SCAN+rVV10."}], "notes": ["In HSE06-D3(BJ) the total moment of the state “the surface after” doesn't fit the number of electrons, since levels are partly filled over the k-points. A state with a gap may lie lower in that method."], "states": {"about": "All of these are r²SCAN+rVV10's, unless a key names another method. An atom's number is its place in the cell, and a bonded neighbour is any atom within about 1.3 times the sum of the covalent radii, which at a saddle can be a mere contact. Atoms' moments are Hirshfeld's. A slab's gap and edges are those of the whole thin slab at its k-points, surface states and underside included, so they aren't the material's own. Those points omit Γ, so they can overstate even the slab's gap, and serve only to compare states. Where a molecule has no bound empty level, its LUMO is a state of its box. The dipole is the whole cell's, and is positive where its positive end is on top.", "each": [{"state": "the surface before", "formula": "In₄₈B₃C₂H₂₂N₄₈F₉", "forms_relaxed_by_dft": 2, "bonded_neighbours_Å": {"In6": "C126 2.20, N17 2.20, N20 2.20, N16 2.21", "C126": "H131 1.09, H132 1.09, C127 1.53, In6 2.20"}, "bader_charges_e": {"In6": 1.42, "C126": -0.31}, "gap_eV": {"r²SCAN+rVV10": 1.36, "HSE06-D3(BJ)": 1.98}, "band_edges_from_the_vacuum_eV": {"r²SCAN+rVV10": {"highest_filled": -6.34, "lowest_empty": -4.98}, "HSE06-D3(BJ)": {"highest_filled": -6.8, "lowest_empty": -4.82}}, "dipole_e_Å": 0.97, "positions_Å": "In6 4.07 3.50 17.42; N16 5.15 1.79 16.53; N17 2.04 3.54 16.57; N20 5.11 5.26 16.59; C126 4.05 2.99 19.56; C127 4.06 1.49 19.79; H131 4.92 3.46 20.02; H132 3.16 3.45 19.99"}, {"state": "the surface after", "formula": "In₄₈B₃N₄₈H₁₇F₉", "forms_relaxed_by_dft": 2, "bonded_neighbours_Å": {"In6": "N17 2.09, N16 2.11, N20 2.11"}, "bader_charges_e": {"In6": 1.45}, "gap_eV": {"r²SCAN+rVV10": 0.0, "HSE06-D3(BJ)": 0.0}, "dipole_e_Å": 1.08, "positions_Å": "In6 4.06 3.54 16.89; N16 5.15 1.76 16.57; N17 1.99 3.54 16.56; N20 5.15 5.32 16.57"}, {"state": "C₂H₅ in the gas", "formula": "C₂H₅", "bonded_neighbours_Å": {"C1": "H7 1.08, H6 1.08, C2 1.48"}, "bader_charges_e": {"C1": -0.07}, "moments_muB": {"molecule": 1.0, "C1": 0.74}, "homo_lumo_gap_eV": {"r²SCAN+rVV10": 3.42, "HSE06-D3(BJ)": 4.01}}]}, "run_times": ["relaxations with the learned potential PET-MAD and D3(BJ), 2 runs (125 to 132 atoms): 37 to 38 s each on 8 vCPUs (AMD EPYC).", "r²SCAN+rVV10 relaxation in our DFT code, with the learned potential PET-MAD choosing the steps, 4 runs (125 to 132 atoms): 146 to 831 s each on 16 vCPUs (AMD EPYC, AMD EPYC 9755, Intel Xeon, Intel Xeon 6975P-C).", "r²SCAN+rVV10 single point in our DFT code, with a search for lower electronic states, 4 runs (125 to 132 atoms): 301 to 698 s each on 16 vCPUs (AMD EPYC, AMD EPYC 9755, Intel Xeon).", "rev-vdW-DF2 single point in our DFT code, with a search for lower electronic states, 2 runs (125 to 132 atoms): 257 to 716 s each on 16 vCPUs (Intel Xeon).", "RPBE single point in our DFT code, with a search for lower electronic states, 2 runs (125 to 132 atoms): 202 to 221 s each on 16 vCPUs (AMD EPYC, AMD EPYC 9755).", "HSE06-D3(BJ) single point in our DFT code, with a search for lower electronic states (132 atoms): 30 s on one H100.", "ωB97M-V single point in our DFT code, with a search for lower electronic states (132 atoms): 85 s on one H100.", "HSE06-D3(BJ) single point in our DFT code, with a search for lower electronic states (125 atoms): 1,562 s on 32 vCPUs (Intel Xeon).", "r²SCAN+rVV10 relaxation of a molecule in our DFT code, with the learned potential PET-MAD choosing the steps (7 atoms): 103 s on 8 vCPUs (AMD EPYC).", "r²SCAN+rVV10 single point of a molecule in our DFT code, with a search for lower electronic states (7 atoms): 28 s on 8 vCPUs (AMD EPYC).", "rev-vdW-DF2 single point of a molecule in our DFT code, with a search for lower electronic states (7 atoms): 18 s on 8 vCPUs (AMD EPYC).", "RPBE single point of a molecule in our DFT code, with a search for lower electronic states (7 atoms): 11 s on 8 vCPUs (AMD EPYC).", "HSE06-D3(BJ) single point of a molecule in our DFT code, with a search for lower electronic states (7 atoms): 13 s on 8 vCPUs (AMD EPYC).", "ωB97M-V single point of a molecule in our DFT code, with a search for lower electronic states (7 atoms): 39 s on 8 vCPUs (AMD EPYC)."]}